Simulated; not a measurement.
{"formula": "Sr2B5O9(OH)·H2O", "space_group": "P1", "property": "point defect", "of": {"defect": "B vacancy", "site_is_one_of": [["B", "1a", 0.3119, 0.3432, 0.9563], ["B", "1a", 0.353, 0.1617, 0.4163], ["B", "1a", 0.4028, 0.4138, 0.7477], ["B", "1a", 0.4158, 0.9181, 0.2393], ["B", "1a", 0.4949, 0.6029, 0.9089], ["B", "1a", 0.493, 0.4109, 0.5218], ["B", "1a", 0.5301, 0.9153, 0.0144], ["B", "1a", 0.5754, 0.7247, 0.4329], ["B", "1a", 0.8715, 0.5236, 0.9949], ["B", "1a", 0.9055, 0.3313, 0.4746]]}, "method": {"name": "r²SCAN supercell at one k-point, searched from several starting structures in PBEsol, corrected for its size, and set against HSE06's band edges", "program": "VASP 6.6.1, with our DFT code for the band edges and the permittivity, and pydefect 0.10.1 for the correction"}, "notes": ["Only the nearest neighbours are listed, so longer bonds may be left out.", "The remaining notes are on the crystal's structure and ground state.", "The gap in r²SCAN is typically 20 to 30% too narrow, by our tests."], "caution": "Some of these results are doubtful; see the notes after them.", "structure": {"cell": {"a": 6.495, "b": 6.512, "c": 11.329, "alpha": 88.33, "beta": 86.12, "gamma": 61.37}, "sites": [["Sr", "1a", 0, 0, 0], ["Sr", "1a", 0.0033, 0.813, 0.4759], ["Sr", "1a", 0.4132, 0.9532, 0.6879], ["Sr", "1a", 0.4126, 0.4544, 0.1946], ["H", "1a", 0.925, 0.6468, 0.7259], ["H", "1a", 0.9633, 0.2597, 0.2273], ["H", "1a", 0.8685, 0.2076, 0.7617], ["H", "1a", 0.8976, 0.7481, 0.2353], ["H", "1a", 0.9232, 0.9395, 0.7349], ["H", "1a", 0.9198, 1.0316, 0.233], ["B", "1a", 0.3119, 0.3432, 0.9563], ["B", "1a", 0.353, 0.1617, 0.4163], ["B", "1a", 0.4028, 0.4138, 0.7477], ["B", "1a", 0.4158, 0.9181, 0.2393], ["B", "1a", 0.4949, 0.6029, 0.9089], ["B", "1a", 0.493, 0.4109, 0.5218], ["B", "1a", 0.5301, 0.9153, 0.0144], ["B", "1a", 0.5754, 0.7247, 0.4329], ["B", "1a", 0.8715, 0.5236, 0.9949], ["B", "1a", 0.9055, 0.3313, 0.4746], ["O", "1a", 0.0163, 0.7919, 0.2487], ["O", "1a", 0.0963, 0.3571, 0.0148], ["O", "1a", 0.1381, 0.1691, 0.4789], ["O", "1a", 0.3097, 0.3139, 0.8276], ["O", "1a", 0.3185, 0.5623, 0.9772], ["O", "1a", 0.3363, 0.1367, 0.2852], ["O", "1a", 0.3727, 0.372, 0.4266], ["O", "1a", 0.3987, 0.3584, 0.6333], ["O", "1a", 0.4004, 0.881, 0.1228], ["O", "1a", 0.4413, 0.8475, 0.9156], ["O", "1a", 0.441, 0.6571, 0.5192], ["O", "1a", 0.497, 0.5499, 0.7811], ["O", "1a", 0.5033, 0.7252, 0.3109], ["O", "1a", 0.5109, 0.1457, 0.0079], ["O", "1a", 0.5511, 0.9525, 0.4603], ["O", "1a", 0.7306, 0.4449, 0.9512], ["O", "1a", 0.7499, 0.2541, 0.5118], ["O", "1a", 0.7867, 0.7529, 0.0234], ["O", "1a", 0.8305, 0.5535, 0.4344], ["O", "1a", 0.8507, 0.2111, 0.2076], ["O", "1a", 0.8512, 0.7934, 0.6846], ["O", "1a", 0.9887, 0.0471, 0.7706]], "relaxed_in": "r²SCAN", "starting_structure": "a measured one from the Crystallography Open Database"}, "values": {"stable_charges": null, "transition_levels": null, "formation_energy_with_fermi_level_at_valence_band_top_eV": null, "formation_energy_with_fermi_level_in_mid_gap_eV": null}, "ground_state": {"method": "r²SCAN", "program": "our DFT code", "energy_above_hull_meV_per_atom": 0, "magnetic_order": "none"}, "notes_on_the_results": {"notes": ["Charges from +3 to −3 were calculated, in a supercell of 126 atoms whose images lie 11.2 Å apart. There, at one mean-value k-point, away from Γ, VASP relaxed 61 defect structures with PBEsol, and then, with r²SCAN, the best at each charge that the defect held. A relaxation stops, often at its first step in the second functional, once it is predicted to gain under 4 meV more in the first or 8 meV in the second, and that gain is counted. One that runs out of steps may have up to 50 meV left. The size correction (after Kumagai and Oba) uses a static permittivity of 6.6 to 8.7 by axis. Of the ten sites that B has, only three were calculated.", "The band edges are HSE06's, by our DFT code, 7.0 eV apart. Aligned by the mean electrostatic potential, HSE06's valence-band top lies 0.86 eV below r²SCAN's, and its conduction-band bottom 0.36 eV above r²SCAN's, whose gap is 5.73 eV with the supercell's settings. Unless it is said below, a deep level stays put while those edges move, so its depth changes by that edge's shift.", "The defect's levels aren't settled, since at a charge of +3, +2, 0, −1 and −2 a run didn't finish or didn't settle.", "The study goes on without counting those runs of the defect, so none of the numbers below is settled. As the Fermi level rises through the gap, the defect's charge goes from +3 to +2, then +1, then 0, then −1, then −2, then −3. (+3/+2) lies 0.52 eV above the valence-band top and 6.43 eV below the conduction-band bottom. (+2/+1) lies 1.17 eV above the valence-band top and 5.78 eV below the conduction-band bottom. (+1/0) lies 1.84 eV above the valence-band top and 5.11 eV below the conduction-band bottom. (0/−1) lies 2.80 eV above the valence-band top and 4.15 eV below the conduction-band bottom. (−1/−2) lies 2.85 eV above the valence-band top and 4.10 eV below the conduction-band bottom. (−2/−3) lies 3.87 eV above the valence-band top and 3.08 eV below the conduction-band bottom.", "At a charge of −3, one O atom nearby moves 1.3 Å away from the site, and then has 1 B at 1.32 Å, while one other O atom moves 0.7 Å. At a charge of −2, with one unpaired electron and 67% of the atoms' spin on one O, one O atom nearby moves 1.3 Å away from the site, and then has 1 B at 1.32 Å. At a charge of −1, one O atom nearby moves 1.0 Å, and then has 1 B at 1.39 Å and 1 O at 1.47 Å, while 2 other O atoms move 0.5 Å. At a charge of 0, with one unpaired electron and 72% of the atoms' spin on one O, its 4 nearest O (at first 1.44 to 1.52 Å away) move by up to 0.4 Å outwards, and two O have formed a bond of 1.48 Å. At a charge of +1, one O atom nearby moves 1.5 Å, into the empty site, and then has 2 O at 1.42 to 1.46 Å, while 2 other O atoms move 0.8 to 1.3 Å.", "Formation energy, not settled: 4.01 eV with the Fermi level in mid-gap (1.77 eV at the valence-band top and −6.02 eV at the conduction-band bottom), under the conditions of growth that favour the defect most, with a chemical potential, counted from the element at 0 K, of −5.09 eV for B, in equilibrium with O₂ gas at 1000 K and 1 bar, solid SrB₂O₃(OH)₂ (structure by analogy) and solid Sr₃B₆O₁₁(OH)₂ from the Materials Project. Under the conditions that favour it least, it costs 1.21 eV more. Where the energy is below zero, the defect would form until it had moved the Fermi level.", "At a charge of −3 the defect can capture a hole from the valence-band top, which frees 3.87 eV. Its luminescence isn't settled, since its levels aren't, so these numbers are only for information. The atoms then move, by 3.3 amu^½ Å in mass-weighted distance, and give 1.22 eV to phonons, so the emission peaks at 2.65 eV. Of that relaxation, 0.45 eV is the correction for the cell's size, mostly for the ions' polarisation beyond it. The motion and its forces are only those within the cell. By the forces that set off that motion, the phonons' mean energy is 88 meV, and so the Huang–Rhys factor is 14. That makes the band 0.77 eV wide at half its height in the cold, and 0.80 eV at 300 K. The two states' parabolas cross 1.4 eV up, which is the classical barrier to capture without light. Any error in HSE06's gap passes into these energies.", "At a charge of +3, +2, +1, 0, −1 and −2 at least one starting structure didn't settle, or rearranged the whole cell, and is left out. It didn't settle on every site, so a lower one may have been missed. At a charge of −1 or above, the vacancy's holes can bond the anions around it in many ways. So further starting structures brought those anions together, or moved one towards the empty site. The most promising new structures, if any, were also relaxed in r²SCAN, and count where it finds them clearly lower. A still lower one isn't ruled out.", "Another form of this crystal is 4 meV per atom lower, so this one may be unstable to a distortion that this supercell can't hold."], "on_the_method": {"known_error": "This sort of defect wasn't checked systematically, but donors' levels deeper than 0.1 eV were 0.4 eV from measured ones on average, and anion vacancies' 0.6 eV; formation energies were 0.5 eV off for Schottky and Frenkel pairs, nearly all in halides, and a like calculation of neutral oxygen vacancies was 0.8 eV off."}}, "run_times": {"this_property": ["Our DFT code, r²SCAN single point (42 atoms, 24 k-points): 6 s on 16 vCPUs (AMD EPYC).", "Our DFT code, HSE06 single point with band energies (42 atoms, 18 k-points, bands at 2 k-points): 2.1 min on 16 vCPUs (AMD EPYC).", "Our DFT code, r²SCAN single point with band energies (42 atoms, 60 k-points, bands at 4 k-points): 10 s on 16 vCPUs (AMD EPYC).", "Our DFT code, r²SCAN DFPT Γ-point phonons, permittivity and Born charges with their ground state (42 atoms, 24 k-points, further k-points of its own for the field's response): 2.0 min on 16 vCPUs (AMD EPYC).", "pydefect, finite-size charge corrections, 60 runs: 2 to 4 s each on 4 vCPUs, summing to 2.4 min.", "Its runs, timed or not, include those on the perfect crystal, and any on an element, but not those behind its hull of competing phases."]}}